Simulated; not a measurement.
{"formula": "La5PdCu2", "space_group": "I4/mcm", "property": "electric field gradients and quadrupole couplings", "method": {"name": "r²SCAN", "program": "our DFT code", "known_error": "In our tests on 74 crystals, none a known magnet or with a U, 83 quadrupole couplings lay typically 10% from the measured ones, but small ones can be far off, and in four salts with nearly degenerate d orbitals Fe's Mössbauer splittings were mostly 1.6 to 3 times too large."}, "notes": ["The gradients are for atoms at rest. Vzz is the tensor's principal value of largest size. A coupling is the size of eQVzz/h, for the isotope's tabulated quadrupole moment Q (Stone, IAEA, INDC(NDS)-0833, 2021). A site's number counts its element's sites in the structure's order.", "The gradient at Pd is what is left of large parts that cancel. In our repeats of gradients over 0.3 × 10²¹ V/m² that passed our other checks, our DFT code's and VASP's sizes differed by over a quarter at 3 of 36 sites of Pd and 12 of 55 of Pt.", "The gradients are those of the magnetic state, whose order, uneven filling of the orbitals or slight distortion can give a site a gradient or an asymmetry that the structure's symmetry forbids. Where it makes a site's atoms differ, the largest is given. An NQR line leaves out the hyperfine field of that order, which would split it."], "caution": "Some of these results are doubtful; see the notes after them.", "structure": {"cell": {"a": 7.39, "c": 16.239}, "sites": [["La", "4c", 0, 0, 0], ["La", "16l", 0.1699, 0.6699, 0.1494], ["Pd", "4a", 0, 0, 0.25], ["Cu", "8h", 0.3834, 0.8834, 0]], "relaxed_in": "r²SCAN", "starting_structure": "a calculated one from the Alexandria database"}, "values": {"sites": {"La1": {"Vzz_1e21_V_per_m2": 8.33, "asymmetry": 0.0, "isotope": "139La", "quadrupole_coupling_size_MHz": 41.5, "highest_NQR_line_MHz": 8.89}, "La2": {"Vzz_1e21_V_per_m2": 6.19, "asymmetry": 0.55, "isotope": "139La", "quadrupole_coupling_size_MHz": 30.8, "highest_NQR_line_MHz": 6.4}, "Pd": {"Vzz_1e21_V_per_m2": -7.33, "asymmetry": 0.0, "isotope": "105Pd", "quadrupole_coupling_size_MHz": 117, "highest_NQR_line_MHz": 35.1}, "Cu": {"Vzz_1e21_V_per_m2": 5.44, "asymmetry": 0.33, "Vzz_axis": "at right angles to c", "isotope": "63Cu", "quadrupole_coupling_size_MHz": 29.0, "highest_NQR_line_MHz": 14.7}}}, "ground_state": {"method": "r²SCAN", "program": "our DFT code", "energy_above_hull_meV_per_atom": 54, "magnetic_order": "ferromagnetic", "kind_of_order_is_decided_in_this_method": false}, "notes_on_the_results": {"notes": ["By Löwdin's projections, Cu's d orbitals hold 9.68 electrons, and dxy + dx²−y² − (dxz + dyz)/2 − dz² is +0.02, with z along the axis of Vzz. These counts move charge from anions to cations, so they compare only between sites with like neighbours, and to about 0.03 electron. A positive imbalance makes Vzz more positive, but uneven p orbitals, which aren't counted, often outweigh it.", "At La1, La2 and Pd, a coarser mesh of k-points may change the gradient by up to a quarter, or by 0.04 × 10²¹ V/m² where it is small.", "The remaining notes are on the crystal's structure and ground state.", "The magnetic order is undecided, since the lowest states are too close to rank with confidence. DFT often gives a metal weak moments that the real one lacks, so this one's may not be real."]}, "run_times": {"this_property": ["Our DFT code, r²SCAN single point with electric field gradients, 2 runs (16 atoms, spin-polarised): 69 s (200 k-points) and 89 s (432 k-points) on 16 vCPUs.", "Our DFT code, r²SCAN single point (16 atoms, 200 k-points, spin-polarised): 48 s on 16 vCPUs (AMD EPYC).", "Together these used 55 vCPU-minutes."]}}